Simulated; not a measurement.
{"formula": "Eu2CdAs2", "space_group": "Cmc2_1", "property": "Mössbauer parameters", "of": {"nucleus": "151Eu"}, "method": {"name": "r²SCAN+rVV10", "program": "dft", "known_error": "In our tests its isomer shifts missed 26 measured ones by 1.3 mm/s on average, of a range of 14."}, "notes": ["The parameters are for atoms at rest. Velocities are for the γ ray of 21.54 keV. The coupling is eQVzz, for the ground level's tabulated quadrupole moment Q of +903 mb (Stone, IAEA, INDC(NDS)-0833, 2021). A site's number counts its element's sites in the structure's order.", "The isomer shift is against EuF₃, from the density at the nucleus by a straight line that is fitted to the measured shifts of 26 sites. It spreads the shifts of Eu(II) about half as widely again as they are measured. For Eu(III) it has held only in oxides and a fluoride. Beside Cl and Br, r²SCAN left that ion partly divalent, and its shift 4 mm/s too low. We haven't compared this nucleus's calculated couplings with measured ones.", "Spin–orbit coupling is left out, which can move the gradients at and beside Eu. In our tests it moved some heavy elements' by next to nothing, and Bi's in Bi₂Se₃ by over half.", "The gradients are those of the magnetic state, whose order, uneven filling of the orbitals or slight distortion can give a site a gradient or an asymmetry that the structure's symmetry forbids.", "In a metal, Eu that is really trivalent or of intermediate valence can come out too nearly divalent, with a shift that is several mm/s too low.", "The remaining notes are on the crystal's structure and ground state.", "r²SCAN can make the volume of a compound of divalent Eu 5% too small."], "caution": "The crystal's structure or ground state is in some doubt; see the notes after the results.", "structure": {"cell": {"a": 4.386, "b": 16.641, "c": 7.298}, "sites": [["Eu", "4a", 0, 0.0332, 0], ["Eu", "4a", 0, 0.2008, 0.341], ["Cd", "4a", 0, 0.4016, 0.1616], ["As", "4a", 0, 0.1787, 0.7628], ["As", "4a", 0, 0.4361, 0.7906]], "relaxed_in": "r²SCAN+rVV10", "starting_structure": "a measured one from the Crystallography Open Database"}, "values": {"sites": {"Eu1": {"isomer_shift_mm_per_s": -9.5, "quadrupole_coupling_mm_per_s": 7.54, "Vzz_1e21_V_per_m2": 6.0, "asymmetry": 0.06, "Vzz_axis": "at 22° to its shortest bond (to As)"}, "Eu2": {"isomer_shift_mm_per_s": -11.0, "quadrupole_coupling_mm_per_s": 9.96, "Vzz_1e21_V_per_m2": 7.92, "asymmetry": 0.05, "Vzz_axis": "at 90° to its shortest bond (to As)"}}, "mean_isomer_shift_mm_per_s": -10.3}, "ground_state": {"method": "r²SCAN+rVV10", "program": "dft", "energy_above_hull_meV_per_atom": 0, "magnetic_order": "ferromagnetic"}, "notes_on_the_results": {"notes": ["No hyperfine field is given, since in our tests at Eu and Gd its contact part was 3 to 8 times the whole measured field.", "The remaining notes are on the crystal's structure and ground state.", "Its volume ends 5% smaller than in the measured structure from which it began, which is beyond the usual error.", "r²SCAN puts europium's filled 4f states too high, which often closes a gap, and then makes its magnetic order unreliable. In that functional the crystal's electrons nearly fill whole bands, so the real one may well be a semiconductor.", "r²SCAN+rVV10 can choose the wrong magnetic order in a metal."]}, "run_times": {"this_property": ["r²SCAN+rVV10 single point with electric field gradients, 2 runs (10 atoms, spin-polarised): 3.0 min (756 k-points) and 5.2 min (1,500 k-points) on 16 vCPUs (AMD EPYC)."]}}